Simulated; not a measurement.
{"formula": "Ba3Sr2In4", "space_group": "P-3m1", "property": "electric field gradients and quadrupole couplings", "method": {"name": "r²SCAN", "program": "dft", "known_error": "In our tests on 74 crystals, 83 quadrupole couplings of various elements lay typically 10% from the measured ones, and within 25% four times in five, though small ones can be far off."}, "notes": ["The gradients are for atoms at rest. Vzz is the tensor's principal value of largest size. A coupling is the size of eQVzz/h, for the isotope's tabulated quadrupole moment Q (Stone, IAEA, INDC(NDS)-0833, 2021). A site's number counts its element's sites in the structure's order.", "Spin–orbit coupling is left out, which can move the gradients at and beside In. In our tests it moved some heavy elements' by next to nothing, and Bi's in Bi₂Se₃ by over half."], "caution": "Some of these results are doubtful; see the notes after them.", "values": {"sites": {"Ba1": {"Vzz_1e21_V_per_m2": 4.44, "asymmetry": 0.0, "isotope": "137Ba", "quadrupole_coupling_size_MHz": 25.3, "highest_NQR_line_MHz": 12.7}, "Ba2": {"Vzz_1e21_V_per_m2": -0.44, "asymmetry": 0.0, "isotope": "137Ba", "quadrupole_coupling_size_MHz": 2.53, "highest_NQR_line_MHz": 1.27}, "Sr": {"Vzz_1e21_V_per_m2": 0.77, "asymmetry": 0.0, "isotope": "87Sr", "quadrupole_coupling_size_MHz": 5.68, "highest_NQR_line_MHz": 0.947}, "In1": {"Vzz_1e21_V_per_m2": 7.86, "asymmetry": 0.0, "Vzz_axis": "along c (towards a neighbouring In)", "isotope": "115In", "quadrupole_coupling_size_MHz": 147, "highest_NQR_line_MHz": 24.5}, "In2": {"Vzz_1e21_V_per_m2": -0.28, "asymmetry": 0.0, "Vzz_axis": "along c (along its bonds to Ba and Sr)", "isotope": "115In", "quadrupole_coupling_size_MHz": 5.31, "highest_NQR_line_MHz": 0.885}}}, "structure": {"cell": {"a": 5.958, "c": 11.18}, "sites": [["Ba", "1a", 0, 0, 0], ["Ba", "2d", "1/3", "2/3", 0.4111], ["Sr", "2d", "1/3", "2/3", 0.7904], ["In", "2c", 0, 0, 0.356], ["In", "2d", "1/3", "2/3", 0.0982]], "relaxed_in": "r²SCAN", "starting_structure": "a calculated one from the Alexandria database"}, "ground_state": {"method": "r²SCAN", "program": "dft", "energy_above_hull_meV_per_atom": 59, "magnetic_order": "none"}, "notes_on_the_results": {"notes": ["At In2, a coarser mesh of k-points changes the gradient by 16%.", "By Löwdin's projections, In1's p orbital along the axis of Vzz holds 0.63 electrons, and the two across it 0.78 each on average; In2's p orbital along the axis of Vzz holds 0.68 electrons, and the two across it 0.69 each on average. These counts move charge from anions to cations, so they compare only between sites with like neighbours, and to about 0.03 electron. In our tests an imbalance of under 0.2 electron followed the gradient poorly.", "At Ba1, Ba2 and Sr, a coarser mesh of k-points may change the gradient by up to a quarter, or by 0.04 × 10²¹ V/m² where it is small."]}, "run_times": {"this_property": ["r²SCAN single point with electric field gradients, 2 runs (9 atoms): 11 s (726 k-points) and 19 s (1,536 k-points) on 16 vCPUs (AMD EPYC).", "r²SCAN single point (9 atoms, 375 k-points): 28 s on 4 vCPUs (AMD EPYC).", "Together these used 9.9 vCPU-minutes."]}}